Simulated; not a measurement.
{"formula": "KCaZnF6", "space_group": "Imma", "property": "Bader charges", "method": {"name": "r²SCAN, with Bader's analysis of the density", "program": "our DFT code", "known_error": "In our tests on over 100 crystals, our DFT code's and VASP's mean charges of an element differed by 0.01 e in the median, and by about 0.3 e at most, in perchlorates, where our DFT code's match a calculation with all the electrons."}, "notes": ["Sites are numbered by element in the order of the structure's list, and are given only where an element's atoms differ by 0.05 e or more.", "A Bader charge is not an oxidation state: in a salt it's usually smaller, and in an alloy it also counts how the atoms share the space.", "Our own script averages the atoms' charges, and gives any maximum of the density on a bond between two like atoms of a non-metal or metalloid to those atoms.", "The remaining notes are on the crystal's structure and ground state.", "r²SCAN can choose the wrong magnetic order, or give one to a crystal that really has none."], "caution": "The crystal's structure or ground state is in some doubt; see the notes after the results.", "structure": {"cell": {"a": 7.275, "b": 7.465, "c": 9.665}, "sites": [["K", "4e", 0, 0.25, 0.6542], ["Ca", "4c", 0.25, 0.25, 0.25], ["Zn", "4a", 0, 0, 0], ["F", "4e", 0, 0.25, 0.0861], ["F", "4e", 0, 0.25, 0.3792], ["F", "16j", 0.1816, 0.0401, 0.8666]], "relaxed_in": "r²SCAN", "starting_structure": "a calculated one from the Alexandria database"}, "values": {"mean_charges_e": {"K": 0.92, "Ca": 1.7, "Zn": 1.72, "F": -0.72}, "charges_of_unlike_sites_e": {"F1": -0.81, "F2": -0.84, "F3": -0.67}, "mean_basin_volumes_Å3": {"K": 20.1, "Ca": 11.8, "Zn": 7.4, "F": 15.2}}, "ground_state": {"method": "r²SCAN", "program": "our DFT code", "energy_above_hull_meV_per_atom": 43, "magnetic_order": "antiferromagnetic"}, "notes_on_the_results": {"notes": ["The remaining notes are on the crystal's structure and ground state.", "Where a spin is spread over several atoms, as here, the gap in r²SCAN was typically about half of HSE06's in our tests."]}, "run_times": {"this_property": ["Our DFT code, r²SCAN single point with Bader charges (18 atoms, 144 k-points, spin-polarised): 20 s on 16 vCPUs (Intel Xeon)."]}}